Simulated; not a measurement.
{"conductor": "CoSi2 (fluorite)", "grain_boundary": "asymmetric 46.4° boundary (12 -11 5)/(16 -3 -5) (Σ29)", "series": ["Asymmetric high-angle grain boundaries in CoSi2 (fluorite)", "The asymmetric 46.4° boundary (12 -11 5)/(16 -3 -5) (Σ29) in cubic conductors"], "method_of_the_energies": "Plane-wave PAW DFT in our DFT code, at 0 K, without vibrations or spin–orbit coupling. The periodic cell has 573 atoms, and two boundaries about 15 Å apart, which an inversion makes alike. r²SCAN relaxed its atoms (to 0.015 eV/Å, on a coarser mesh, and without the program's test for saddles) and its third vector. The energies are single points on a mesh of 8 k-points in the whole zone, in a single layer along the normal, with a Gaussian smearing of 0.15 eV extrapolated to none, and with the search for lower electronic states on. Those in PBEsol and RPBE are on r²SCAN's structures, scaled evenly to each method's own bulk volume. The plane waves fade out smoothly around 510 eV in r²SCAN, 450 eV in PBEsol and 450 eV in RPBE. The boundary's energy is the excess over the perfect crystal, on the same k-points in the plane, so that much of their error cancels.", "method_of_the_resistance": "Landauer transmission at zero bias between two semi-infinite perfect crystals, from plane-wave PAW DFT in our DFT code, in r²SCAN, PBEsol and LAK (the meta-GGA of Lebeda, Aschebrock and Kümmel), all on one structure. The junction's potential comes from a slab of 864 atoms, with about 15 Å or more of each crystal, k-points that span 38 Å or more, a Gaussian smearing of 0.1 eV and no search for lower electronic states. Each crystal's potential comes from a bulk run of its own. The plane waves fade out smoothly around 510 eV in r²SCAN, 390 eV in PBEsol and 570 eV in LAK. The conductance per area, G, is averaged over the electrons' energies at 300 K, with the atoms at rest, and is summed over 20 inequivalent k-points in r²SCAN, on a fixed mesh of 6×6. With G₁ and G₂ the perfect crystals' ballistic conductances, the specific resistance is 1/G − (1/G₁ + 1/G₂)/2, a formula that takes the arriving electrons' directions to be randomised. 1 fΩ m² is 10⁻¹⁵ Ω m². The junction is one boundary of the periodic cell, cut midway to the next on each side, and not relaxed again. The program's second, refined self-consistent run was left out.", "structure_found_by": "Learned potentials only proposed the structures. 4 independent searches, and one more from their best, made 3,732 trials on the learned PET-MAD-XS, many with annealing, that varied the grains' slide and the boundary's number of atoms, and exchanged unlike atoms, at the crystal's own composition. The learned PET-MAD ranked the best, and another learned potential annealed the lowest again. r²SCAN relaxed 33 candidates, and this is the lowest that ended soundly, as the relaxation's mesh ranked them. No larger repeat was tried, and the search kept the boundary to a layer about 10 Å thick.", "tests": "These tests began from our usual meshes, which have a single layer of k-points along the normal. We tested one randomly drawn high-angle boundary in each of nine conductors, in r²SCAN. Grains about 1.7 times as thick changed the energy by at most 3%. Outside MoSi2, they changed the resistance by 4% in Cu and by under 2% in the rest. In six, 18 Å of each crystal in place of 11, and a finer sum over k-points, each changed the resistance by under 1%. MoSi2's changed by 7% with a longer slab and by 2% with a finer sum. Searches twice as long, from other seeds, changed the energy by at most 1.9% for eight boundaries in elemental metals and eight in compounds, but two of their resistances by 5 and 9%. For one boundary each in CoAl, RhAl, IrAl, NiSi and NiSi2, 22 Å of each crystal in place of 15 changed the resistance by at most 0.4%, though a crystal's potential had strayed by up to 0.5 eV. On 15 ordered grain boundaries in 11 conductors, 25 Å of each crystal in the slab changed the resistance by at most 0.5%. As a second code, SIESTA with TBtrans repeated 21 of our smaller general boundaries and faults in PBEsol, on the same structures and by the same formula. Of those, 9 had guests, and all were drawn at random. Our DFT code's whole resistance differed from SIESTA's by a median 0.9%, and by at most 19%.", "lab_check": "We found no usable measurement of the resistance of a boundary or fault in such a compound. On elemental metals' clean boundaries this method missed its lab check, as in earlier studies, since real polycrystals resisted up to several times as much. These energies haven't been compared with measurements.", "geometry": {"chosen": "At random, from the boundaries with unlike planes on the two sides that fit a small periodic cell, are turned by over 15° and lie over 10° from a symmetric one, leaving out those near Σ3 to Σ11. It stands for a general boundary, but isn't a draw from a real film's.", "lower grain": {"plane": "(12 -11 5)", "along_x": "[4 3 -3]"}, "upper grain": {"plane": "(16 -3 -5)", "along_x": "[0 5 -3]"}, "disorientation_deg": 46.4, "that_smallest_equivalent_rotation's_axis_from_the_boundary's_normal_deg": 90, "sigma": 29, "largest_strain_of_either_grain_in_the_plane_percent": 0.0, "r²SCAN_lattice_constants_A": [5.316, 5.316, 5.316]}, "doubts": ["Some of these results are doubtful; see the notes after them."], "energy_J_m2": {"r²SCAN": 1.39, "PBEsol": 1.27, "RPBE": 1.12}, "resistance": {"r²SCAN": {"specific_resistance_fOhm_m2": 2.02, "conductance_per_fOhm_m2": 0.3067, "perfect_crystal's_ballistic_conductance_per_fOhm_m2": {"lower grain": 0.814, "upper grain": 0.798}, "percent_of_channels_reflected": {"lower grain": 62.3, "upper grain": 61.6}, "percent_that_must_reflect_for_want_of_a_channel_at_the_same_wavevector_of_this_cell": {"lower grain": 3.0, "upper grain": 1.0}, "change_in_the_resistance_on_every_other_k_point_percent": 0.9}, "PBEsol": {"specific_resistance_fOhm_m2": 1.93, "conductance_per_fOhm_m2": 0.3169, "perfect_crystal's_ballistic_conductance_per_fOhm_m2": {"lower grain": 0.818, "upper grain": 0.807}, "percent_of_channels_reflected": {"lower grain": 61.2, "upper grain": 60.8}, "percent_that_must_reflect_for_want_of_a_channel_at_the_same_wavevector_of_this_cell": {"lower grain": 3.0, "upper grain": 1.0}, "change_in_the_resistance_on_every_other_k_point_percent": 0.5}, "LAK": {"specific_resistance_fOhm_m2": 2.13, "conductance_per_fOhm_m2": 0.2958, "perfect_crystal's_ballistic_conductance_per_fOhm_m2": {"lower grain": 0.808, "upper grain": 0.791}, "percent_of_channels_reflected": {"lower grain": 63.4, "upper grain": 62.6}, "percent_that_must_reflect_for_want_of_a_channel_at_the_same_wavevector_of_this_cell": {"lower grain": 4.0, "upper grain": 1.0}, "change_in_the_resistance_on_every_other_k_point_percent": 1.1}}, "its_range_across_methods_as_percent_of_their_mean": 10.1, "resistivity_that_one_such_boundary_across_a_line_every_10_nm_would_add_uOhm_cm": {"r²SCAN": 20.2, "PBEsol": 19.3, "LAK": 21.3}, "resistance_over_that_of_a_wall_that_scatters_every_electron_at_random": {"r²SCAN": 1.6, "PBEsol": 1.6, "LAK": 1.7}, "copper_by_the_same_methods": {"of": "the same boundary", "specific_resistance_fOhm_m2": {"r²SCAN": 0.18, "PBEsol": 0.18, "LAK": 0.185}, "this_one's_over_that": {"r²SCAN": 11, "PBEsol": 11, "LAK": 12}}, "another_form_of_this_boundary": {"about": "In r²SCAN, the highest form on which one of the searches ended, as the relaxation's mesh ranked them.", "energy_J_m2": 1.46, "specific_resistance_fOhm_m2": 2.23}, "the_boundary": {"about": "In r²SCAN, against the perfect crystal with as many atoms. An atom is disturbed if its dozen or so nearest neighbours lie, as a root mean square, over 0.23 Å from their places on either side, where one of the wrong element counts as missing.", "repeat's_area_A2": 240.6, "excess_volume_A3_per_A2": 0.13, "disturbed_atoms_per_nm2": 55.7, "thickness_of_their_layer_A": 8.8, "change_in_pairs_within_2.48_A_per_nm2": {"Si–Si": 9.1, "Si–Co": -17.0, "Co–Co": 0.4}, "shortest_distances_A": {"Si–Si": {"here": 2.33, "in_the_bulk": 2.66}, "Si–Co": {"here": 2.14, "in_the_bulk": 2.3}, "Co–Co": {"here": 2.36, "in_the_bulk": 3.76}}, "roomiest_hole's_distance_to_its_atoms_A": {"here": 2.36, "in_the_bulk": 2.3}}, "structure": {"repeat_in_the_plane_A": [[15.4973, 0.0, 0.0], [3.6464, 15.5241, 0.0]], "lower_crystal": {"fills_the_heights_below_A": -0.078, "vectors_A": [[15.4973, 0.0, 0.0], [3.6464, 15.5241, 0.0], [3.1906, 1.9807, 0.1561]], "atoms_A": [["Co", 1.823, 7.762, 0.0], ["Si", 2.735, 9.823, 0.468], ["Si", 4.558, 13.945, 1.405]]}, "atoms_between_A": [["Si", 10.49, 11.642, -0.102], ["Co", 1.823, 7.762, 0.0], ["Si", 8.654, 3.882, 0.102], ["Si", 11.853, 5.851, 0.108], ["Si", 13.703, 13.584, 0.109], ["Co", 5.012, 9.74, 0.222], ["Si", 15.033, 7.847, 0.267], ["Co", 8.213, 11.746, 0.274], ["Si", 13.219, 0.065, 0.294], ["Co", 11.416, 13.686, 0.394], ["Si", 0.923, 2.048, 0.476], ["Si", 2.725, 9.843, 0.491], ["Co", 10.947, 0.116, 0.621], ["Si", 4.112, 4.048, 0.645], ["Si", 5.935, 11.814, 0.658], ["Co", 14.133, 2.128, 0.734], ["Si", 9.133, 13.8, 0.746], ["Si", 10.471, 7.976, 0.885], ["Si", 7.283, 6.044, 0.888], ["Si", 8.671, 0.218, 0.922], ["Co", 1.834, 4.106, 0.944], ["Si", 13.691, 9.974, 1.017], ["Si", 11.855, 2.187, 1.093], ["Si", 15.043, 4.19, 1.178], ["Co", 5.019, 6.11, 1.191], ["Si", 16.874, 11.99, 1.235], ["Co", 11.393, 10.043, 1.265], ["Co", 8.2, 8.095, 1.31], ["Si", 2.734, 6.171, 1.369], ["Si", 4.576, 13.947, 1.442], ["Si", 4.131, 0.411, 1.583], ["Co", 14.611, 12.018, 1.589], ["Si", 5.915, 8.186, 1.663], ["Si", 9.117, 10.161, 1.672], ["Co", 17.791, 14.033, 1.716], ["Si", 12.323, 12.093, 1.744], ["Si", 7.273, 2.426, 1.767], ["Co", 1.85, 0.482, 1.906], ["Si", 10.463, 4.316, 1.907], ["Si", 13.681, 6.329, 1.967], ["Si", 15.509, 14.098, 2.061], ["Co", 4.998, 2.5, 2.111], ["Si", 16.868, 8.378, 2.152], ["Si", 15.057, 0.567, 2.161], ["Co", 11.366, 6.381, 2.295], ["Co", 8.173, 4.481, 2.312], ["Si", 4.564, 10.32, 2.398], ["Si", 2.721, 2.559, 2.4], ["Si", 7.764, 12.294, 2.464], ["Co", 14.605, 8.421, 2.475], ["Si", 10.973, 14.277, 2.572], ["Si", 12.324, 8.444, 2.607], ["Si", 5.881, 4.558, 2.652], ["Co", 17.746, 10.446, 2.685], ["Si", 9.089, 6.537, 2.742], ["Si", 10.505, 0.675, 2.808], ["Co", 5.496, 12.367, 2.869], ["Si", 13.689, 2.667, 2.901], ["Co", 8.726, 14.32, 2.959], ["Si", 15.486, 10.475, 3.066], ["Co", 8.21, 0.814, 3.097], ["Si", 1.412, 4.702, 3.106], ["Si", 3.203, 12.488, 3.166], ["Si", 6.44, 14.425, 3.28], ["Co", 11.42, 2.718, 3.309], ["Co", 14.622, 4.727, 3.359], ["Si", 4.57, 6.677, 3.381], ["Si", 10.955, 10.613, 3.412], ["Si", 5.929, 0.888, 3.451], ["Si", 7.739, 8.669, 3.465], ["Co", 2.297, 6.804, 3.512], ["Si", 9.137, 2.854, 3.609], ["Si", 12.33, 4.804, 3.662], ["Si", 14.209, 12.6, 3.781], ["Si", 15.483, 6.795, 3.815], ["Si", 17.334, 14.604, 3.863], ["Co", 8.692, 10.746, 3.877], ["Co", 11.886, 12.664, 3.901], ["Co", 5.486, 8.761, 3.904], ["Si", 3.204, 8.894, 4.042], ["Si", 1.428, 1.019, 4.069], ["Si", 4.521, 3.034, 4.297], ["Si", 6.405, 10.821, 4.305], ["Co", 15.088, 14.648, 4.324], ["Co", 14.612, 1.116, 4.36], ["Si", 9.646, 12.738, 4.391], ["Si", 12.797, 14.738, 4.418], ["Si", 10.999, 6.935, 4.448], ["Si", 7.67, 5.057, 4.453], ["Co", 2.221, 3.126, 4.649], ["Si", 14.223, 8.872, 4.702], ["Co", 11.919, 8.974, 4.738], ["Si", 12.317, 1.188, 4.766], ["Si", 15.435, 3.18, 4.8], ["Si", 17.278, 11.075, 4.843], ["Co", 5.379, 5.121, 4.962], ["Si", 5.085, 12.945, 5.009], ["Co", 8.592, 7.168, 5.068], ["Si", 3.073, 5.266, 5.084], ["Si", 9.671, 9.141, 5.099], ["Si", 12.779, 11.009, 5.12], ["Si", 8.355, 14.785, 5.123], ["Si", 7.754, 1.369, 5.246], ["Si", 6.257, 7.188, 5.339], ["Co", 18.255, 13.137, 5.367], ["Si", 11.025, 3.293, 5.459], ["Co", 14.999, 11.01, 5.483], ["Si", 14.119, 5.247, 5.487], ["Co", 6.123, 14.96, 5.51], ["Si", 1.77, 7.489, 5.535], ["Co", 5.444, 1.35, 5.669], ["Si", 3.733, 15.16, 5.772], ["Co", 8.7, 3.454, 5.78], ["Si", 15.986, 13.128, 5.813], ["Co", 11.955, 5.318, 5.872], ["Si", 3.234, 1.54, 5.908], ["Si", 9.676, 5.454, 5.968], ["Si", 6.402, 3.38, 6.017], ["Si", 11.587, 13.196, 6.043], ["Si", 8.303, 11.111, 6.056], ["Co", 15.131, 7.167, 6.084], ["Si", 5.062, 9.35, 6.095], ["Co", 2.727, 9.538, 6.247], ["Si", 12.822, 7.466, 6.322], ["Si", 14.125, 1.622, 6.443], ["Si", 14.746, 15.276, 6.545], ["Co", 12.421, 15.298, 6.561], ["Co", 6.027, 11.398, 6.615], ["Si", 1.58, 3.754, 6.659], ["Si", 15.943, 9.283, 6.66], ["Si", 3.662, 11.578, 6.678], ["Co", 9.378, 13.157, 6.775], ["Si", 11.424, 9.636, 6.781], ["Si", 7.14, 13.341, 6.851], ["Si", 10.122, 15.339, 6.855], ["Si", 9.582, 1.795, 6.937], ["Co", 1.911, 5.938, 7.114], ["Co", 11.948, 1.891, 7.174], ["Si", 7.907, 7.191, 7.211], ["Si", 3.449, 7.737, 7.218], ["Co", 12.761, 11.514, 7.259], ["Si", 5.327, 5.479, 7.283], ["Co", 9.055, 9.169, 7.33], ["Si", 17.786, 14.007, 7.482], ["Si", 5.35, 14.935, 7.565], ["Si", 15.287, 5.25, 7.696], ["Si", 14.944, 11.644, 7.735], ["Co", 3.906, 0.088, 7.774], ["Si", 11.166, 6.076, 7.783], ["Si", 13.3, 13.641, 7.828], ["Co", 5.646, 7.721, 7.833], ["Si", 12.574, 4.056, 7.935], ["Si", 8.991, 4.629, 8.041], ["Co", 15.369, 0.577, 8.046], ["Si", 6.793, 9.729, 8.083], ["Co", 15.589, 13.813, 8.185], ["Si", 5.106, 12.668, 8.227], ["Si", 3.313, 4.321, 8.271], ["Si", 10.986, 12.37, 8.276], ["Co", 11.756, 8.114, 8.303], ["Si", 17.902, 10.392, 8.326], ["Si", 6.713, 3.597, 8.333], ["Co", 15.433, 7.4, 8.412], ["Si", 8.855, 11.23, 8.45], ["Si", 0.689, 2.726, 8.576], ["Co", 11.244, 14.591, 8.645], ["Si", 4.414, 2.121, 8.755], ["Si", 13.721, 1.92, 8.848], ["Co", 7.208, 5.787, 8.857], ["Co", 3.696, 6.423, 8.894], ["Si", 10.557, 2.587, 8.899], ["Si", 12.232, 10.234, 9.021], ["Co", 3.055, 12.521, 9.078], ["Si", 8.238, 1.206, 9.121], ["Si", 15.794, 9.382, 9.157], ["Si", 11.812, 0.369, 9.263], ["Co", 6.814, 11.784, 9.32], ["Si", 2.159, 0.84, 9.369], ["Si", 10.06, 9.062, 9.383], ["Co", 14.429, 3.988, 9.397], ["Co", 10.786, 4.684, 9.457], ["Si", 3.997, 8.571, 9.489], ["Si", 5.735, 0.004, 9.526], ["Si", 13.62, 8.156, 9.573], ["Co", 16.266, 11.604, 9.616], ["Si", 7.861, 7.818, 9.62], ["Si", 1.743, 7.25, 9.771], ["Si", 3.593, 14.774, 9.84], ["Si", 7.238, 14.135, 9.911], ["Co", 2.623, 2.936, 9.965], ["Co", 6.348, 2.211, 10.019], ["Si", 13.099, 14.651, 10.029], ["Co", 10.428, 11.178, 10.051], ["Co", 14.109, 10.427, 10.137], ["Si", 11.319, 6.844, 10.142], ["Si", 16.839, 13.805, 10.154], ["Si", 5.496, 6.518, 10.183], ["Si", 14.959, 6.077, 10.239], ["Co", 6.02, 8.848, 10.325], ["Co", 17.712, 9.56, 10.397], ["Si", 8.988, 5.643, 10.477], ["Si", 10.841, 13.395, 10.55], ["Co", 10.043, 1.203, 10.552], ["Si", 4.982, 12.82, 10.599], ["Co", 13.687, 0.468, 10.651], ["Si", 3.103, 5.107, 10.655], ["Si", 12.701, 4.766, 10.747], ["Si", 6.772, 4.365, 10.825], ["Si", 14.478, 12.532, 10.827], ["Si", 8.54, 12.107, 10.911], ["Si", 16.271, 3.918, 10.949], ["Co", 5.442, 14.991, 11.13], ["Co", 9.493, 7.776, 11.138], ["Si", 2.728, 11.646, 11.172], ["Si", 10.433, 3.39, 11.306], ["Si", 4.516, 3.036, 11.327], ["Si", 12.283, 11.24, 11.352], ["Si", 6.372, 10.824, 11.38], ["Si", 14.068, 2.654, 11.403], ["Co", 8.959, 14.299, 11.423], ["Co", 13.18, 6.922, 11.427], ["Si", 8.145, 2.149, 11.6], ["Si", 15.897, 10.35, 11.632], ["Co", 16.775, 6.049, 11.649], ["Si", 4.107, 9.54, 11.799], ["Si", 2.22, 1.682, 11.84], ["Si", 9.969, 9.908, 11.851], ["Co", 12.723, 13.43, 11.858], ["Si", 11.869, 1.298, 11.951], ["Co", 4.991, 5.227, 11.983], ["Si", 13.622, 9.098, 12.021], ["Si", 5.872, 0.939, 12.033], ["Co", 16.36, 12.581, 12.057], ["Si", 7.66, 8.717, 12.129], ["Si", 15.451, 0.455, 12.216], ["Co", 8.568, 4.31, 12.261], ["Si", 17.254, 8.219, 12.272], ["Co", 4.552, 11.678, 12.472], ["Si", 9.535, 0.065, 12.497], ["Si", 11.357, 7.807, 12.531], ["Si", 5.446, 7.412, 12.546], ["Co", 12.292, 3.462, 12.609], ["Si", 7.21, 15.151, 12.617], ["Si", 16.835, 14.753, 12.683], ["Co", 8.136, 10.867, 12.801], ["Si", 14.996, 6.944, 12.808], ["Co", 15.882, 2.627, 12.834], ["Si", 10.83, 14.312, 12.907], ["Si", 9.053, 6.474, 12.958], ["Si", 3.126, 6.084, 13.061], ["Si", 4.973, 13.866, 13.104], ["Co", 11.83, 9.968, 13.164], ["Co", 4.068, 1.789, 13.205], ["Si", 14.56, 13.443, 13.268], ["Si", 12.716, 5.635, 13.268], ["Si", 8.599, 13.048, 13.382], ["Si", 6.788, 5.232, 13.406], ["Co", 15.446, 9.118, 13.426], ["Co", 7.67, 0.935, 13.5], ["Si", 16.34, 4.787, 13.526], ["Si", 18.183, 12.601, 13.533], ["Co", 3.626, 8.276, 13.611], ["Si", 10.432, 4.361, 13.686], ["Si", 12.266, 12.162, 13.753], ["Co", 11.392, 0.076, 13.847], ["Si", 4.513, 3.954, 13.849], ["Si", 6.345, 11.776, 13.89], ["Co", 7.224, 7.435, 13.965], ["Si", 15.901, 11.321, 14.017], ["Si", 14.096, 3.509, 14.023], ["Co", 18.617, 14.767, 14.12], ["Si", 8.153, 3.078, 14.165], ["Si", 9.979, 10.874, 14.22], ["Si", 2.207, 2.658, 14.294], ["Si", 4.054, 10.442, 14.338], ["Co", 10.88, 6.529, 14.346], ["Si", 11.832, 2.237, 14.5], ["Co", 6.791, 13.932, 14.507], ["Si", 13.647, 10.012, 14.562], ["Si", 5.872, 1.812, 14.641], ["Si", 7.718, 9.585, 14.666], ["Co", 14.544, 5.68, 14.673], ["Si", 15.438, 1.401, 14.764], ["Si", 17.303, 9.166, 14.766], ["Co", 10.428, 13.061, 14.783], ["Co", 2.667, 4.83, 14.928], ["Si", 9.519, 0.939, 14.937], ["Si", 11.351, 8.697, 14.996]], "upper_crystal": {"fills_the_heights_above_A": 15.03, "vectors_A": [[15.4973, 0.0, 0.0], [3.6464, 15.5241, 0.0], [-4.1022, 7.3338, 0.1561]], "atoms_A": [["Co", 4.055, 1.799, 13.236], ["Si", 4.511, 3.967, 13.86], ["Si", 5.422, 8.303, 15.108]]}}, "notes_on_the_results": {"doubts": ["Fewer than two of the independent searches ended on a form that r²SCAN puts within 0.03 J/m² of this one, so a lower one may well exist.", "In r²SCAN and PBEsol: a crystal's potential in the slab strays from its bulk's by over 0.15 eV somewhere, so the slab may be too short."]}, "run_times": ["r²SCAN relaxation of the bulk, in our DFT code (3 atoms): 9 s on 16 vCPUs (AMD EPYC).", "search for the boundary's low forms, on the learned potentials PET-MAD-XS and PET-MAD, 5 runs: 14,630 to 19,597 s each on 32 vCPUs (AMD EPYC).", "anneals by molecular dynamics, and relaxations with a learned potential, and not DFT, 3 runs (573 to 597 atoms): 738 to 865 s each on one shared H100.", "r²SCAN relaxation of a form of the boundary, in our DFT code, 17 runs (570 to 597 atoms): 23 to 34 s each on one H100.", "r²SCAN single points of the grains' perfect crystals, in our DFT code (3 atoms): 20 s on 16 vCPUs (Intel Xeon).", "r²SCAN relaxation of a form of the boundary, in our DFT code, 16 runs (573 to 597 atoms): 342 to 2,042 s each on 32 vCPUs (AMD EPYC, AMD EPYC 9755, Intel Xeon).", "r²SCAN single point of the bicrystal, in our DFT code, 2 runs (573 to 588 atoms): 154 to 171 s each on one H100.", "r²SCAN single points of the grains' perfect crystals, in our DFT code (3 atoms): 21 s on one H100.", "PBEsol relaxation of the bulk, in our DFT code (3 atoms): 7 s on 16 vCPUs (AMD EPYC).", "PBEsol single point of the bicrystal, in our DFT code (573 atoms): 44 s on one H100.", "PBEsol single points of the grains' perfect crystals, in our DFT code (3 atoms): 41 s on 16 vCPUs (Intel Xeon 6975P-C).", "RPBE relaxation of the bulk, in our DFT code (3 atoms): 10 s on 16 vCPUs (AMD EPYC).", "RPBE single point of the bicrystal, in our DFT code (573 atoms): 58 s on one H100.", "RPBE single points of the grains' perfect crystals, in our DFT code (3 atoms): 30 s on 16 vCPUs (Intel Xeon 6975P-C).", "r²SCAN transmission in our DFT code, 2 runs (864 to 870 atoms): 1,366 to 1,400 s each on one H100.", "PBEsol transmission in our DFT code (864 atoms): 781 s on one H100.", "LAK transmission in our DFT code (864 atoms): 3,256 s on one H100."]}